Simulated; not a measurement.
{"formula": "Ba2BiCu2S5", "space_group": "C2/m", "property": "surface energy and work function", "of": {"face": "(0 0 1)", "termination": "half a plane of Bi, with S at 0.61 Å beneath it as cut"}, "method": {"name": "r²SCAN on a slab", "program": "dft", "known_error": "In our r²SCAN tests, work functions were 0.2 eV too low on average and up to 0.7 (37 faces of 16 crystals), and five elements' mean surface energies within 21% of measurement; compounds' are untested."}, "notes": ["The surface stress is rough: in our test on one face of a metal, it went from 0.8 to 1.9 N/m with the mesh and the thickness.", "The cut leaves half of one plane on each side, and a face that ends in a whole plane can have very different values.", "The cut breaks 10.8 Bi–S (2.82 Å) and 7.2 Ba–S (3.36 Å) bonds per nm², for the two new faces together.", "The slab is bare and stoichiometric. A learned potential (PET-OMat) chose its cut and starting positions, from which r²SCAN relaxed it. A reconstruction may have been missed, and no other thickness was tried.", "The values leave out spin–orbit coupling."], "structure": {"cell": {"a": 13.602, "b": 4.081, "c": 9.437, "beta": 115.33}, "sites": [["Ba", "4i", 0.1786, 0, 0.7097], ["Bi", "2a", 0, 0, 0], ["Cu", "4i", 0.4374, 0, 0.6869], ["S", "2d", 0, 0.5, 0.5], ["S", "4i", 0.1448, 0, 0.3208], ["S", "4i", 0.3848, 0, 0.0711]], "relaxed_in": "r²SCAN", "starting_structure": "a guess, made by putting other elements into another crystal's structure, and relaxing or resizing it with learned potentials", "slab": {"atoms": 40, "thickness_A": 17.1, "surface_cell": {"a": 7.1, "b": 8.16, "gamma": 73.3}}}, "values": {"surface_energy_J_per_m2": 0.41, "work_function_eV": 4.5, "tensile_surface_stress_averaged_over_directions_N_per_m": -0.5, "outer_atoms_move_out_from_slab_middle_A": {"Bi": -0.15}}, "ground_state": {"method": "r²SCAN", "program": "dft", "energy_above_hull_meV_per_atom": 5, "magnetic_order": "none"}, "notes_on_the_results": {"notes": ["Another cut of this face gives 0.53 J/m², as the mean of its two sides."]}, "run_times": {"this_property": ["The learned potential PET-OMat, first guess at the structure, which DFT may not use (10 atoms): 10 s on 4 vCPUs (Intel Xeon).", "The learned potential PET-OMat, screening and relaxations of candidate slabs, 3 runs (at most 112 atoms): from 40 s (1 face) to 3.3 min (15 faces) on 16 vCPUs, summing to 5.0 min.", "r²SCAN relaxation in a fixed cell, 4 runs (cell with vacuum): from 39 s (20 atoms, 81 k-points, 6 steps) to 2.1 min (60 atoms, 12 k-points, 5 steps) on 16 vCPUs, summing to 4.8 min.", "r²SCAN single point, 8 runs: from 33 s (20 atoms, 112 k-points, cell with vacuum) to 85 s (60 atoms, 30 k-points, cell with vacuum) on 16 vCPUs, summing to 7.5 min.", "Together these used 4.6 vCPU-hours.", "These runs were for 4 cuts of its faces together."]}}